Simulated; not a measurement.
{"material": "amorphous Ge₄₇Si₁₃Sb₉Te₃₁", "family": "selector and phase-change alloys", "design": {"base": "Ge", "second": "Te", "second_percent": 31, "third": "Sb", "third_percent": 9, "fourth": "Si", "fourth_percent": 13}, "nominal_atomic_percent": {"Ge": 47.0, "Sb": 9.0, "Si": 13.0, "Te": 31.0}, "method": "A learned potential (a NEP) cooled 6 melts of about 100 atoms (starting temperature 1200 K) at 0.7 K/ps, under 0.3 GPa, and another, PET-MAD, annealed them. r²SCAN+rVV10 then relaxed each glass's atoms and volume at 0 K. The melts were cooled under a load, which was chosen to bring six trial glasses near their measured densities. So fast a quench leaves more disorder than a real glass has, and the composition may really crystallise or unmix. The cells were relaxed in r²SCAN+rVV10 at one k-point, without spin, first by VASP and then more tightly by our DFT code, which moved a cell's atoms by up to 0.14 Å. The density, the neighbours, the spectrum and HSE06's levels are our DFT code's, of the cells as it left them. The moduli, the formation energy and any dielectric constant are VASP's, of the cells as VASP had left them. A cell counts as relaxed if no force is over 0.15 eV/Å. A learned potential proposes how the ions follow a strain or a field, and directions in which it slides are pinned. That can leave one cell's modulus a fifth too high. The moduli are Voigt's averages, an upper bound. Neighbours are counted within 0.4 Å of the sum of their covalent radii but not across four-membered rings, and their means are over the atoms. The mean bond length averages each kind of bond's median. The formation energy is from the elements' crystals and molecules, whose runs had their own cutoff and k-meshes, with no correction. The electrons' responses are plain r²SCAN's. The spectrum is our DFT code's, of independent electrons on a 2×2×2 mesh, with the empty bands raised by HSE06's shift. Tauc's line is fitted where α is 100,000 to 400,000 per cm. The index is at 1550 nm, from that spectrum alone. The index leaves out the defects' absorption, below the Tauc gap or under 0.25 eV in r²SCAN. A nearly gapless cell's index can be a fifth from the others'. The gap between a cell's HSE06 levels is left out where its gap at Γ in r²SCAN+rVV10 is under 0.25 eV, as such a cell may have a lower state with spin. In plain r²SCAN the mean gap of the cells whose HSE06 gaps are given is 0.44 eV at Γ, but 0.15 eV on the spectrum's mesh, so a gap at Γ can overstate a cell's band gap.", "check_against_measurements": {"summary": "Against measurements on chalcogenide films and glasses, this method's mean error, and its root-mean-square error in a change, were: density 3% low and 4% (32 cases, and 1 with no value); Young's modulus 14% low and 20% (32 cases); index 7% high and 11% (18 cases); dielectric constant κ 4% high and 24% (8 cases, and 2 with no value); Tauc gap 22% low and 29% (27 cases). Over amorphous materials of all sorts, they were 1% high and 2% for 50 bond lengths, and 1% high and 13% for 53 coordination numbers. Between like materials the Tauc gap did no better than predicting no change. There were too few cases to judge dielectric constant κ. No formation energy or thermal conductivity was compared. The check didn't have our DFT code's relaxation, spectra and levels, so the errors with those are untested.", "properties": {"density": {"bar": "met", "least_change_taken_as_resolved": "10%"}, "Young's modulus": {"bar": "missed, with an error in a change of 20%, against a bar of 13% and 44% for predicting no change", "least_change_taken_as_resolved": "22%"}, "refractive index": {"bar": "missed, with an error in a change of 11%, against a bar of 3.5% and 22% for predicting no change", "least_change_taken_as_resolved": "13%"}, "mean bond length": {"bar": "missed, with an error in a change of 2.7% among films, against a bar of 2% and 22% for predicting no change", "least_change_taken_as_resolved": "4%"}, "mean coordination number": {"bar": "missed, with an error in a change of 13% (15% among films), against a bar of 10% and 69% for predicting no change", "least_change_taken_as_resolved": "17%"}}, "failed": {"Tauc gap, between like materials": "an error in a change of 29%, against a bar of 9% and 24% for predicting no change"}}, "density_g_per_cm3": {"mean": 5.156, "standard_error": 0.021, "cells": 6}, "youngs_modulus_gpa": null, "refractive_index": null, "tauc_gap_ev": {"mean": 0.501, "standard_error": 0.045, "cells": 6}, "mean_coordination": {"mean": 3.3, "standard_error": 0.005, "cells": 6}, "mean_bond_length_angstrom": {"mean": 2.569, "standard_error": 0.003, "cells": 6}, "formation_energy_ev_per_atom": {"mean": 0.107, "standard_error": 0.004, "cells": 6}, "reuss_lower_bound_on_youngs_modulus_gpa": null, "neighbours": {"Ge": {"Ge": {"number": 1.986, "median_distance_angstrom": 2.485}, "Sb": {"number": 0.333, "median_distance_angstrom": 2.695}, "Si": {"number": 0.521, "median_distance_angstrom": 2.413}, "Te": {"number": 0.996, "median_distance_angstrom": 2.662}}, "Sb": {"Ge": {"number": 1.741, "median_distance_angstrom": 2.695}, "Sb": {"number": 0.259, "median_distance_angstrom": 2.922}, "Si": {"number": 0.37, "median_distance_angstrom": 2.627}, "Te": {"number": 0.796, "median_distance_angstrom": 2.875}}, "Si": {"Ge": {"number": 1.885, "median_distance_angstrom": 2.413}, "Sb": {"number": 0.256, "median_distance_angstrom": 2.627}, "Si": {"number": 0.718, "median_distance_angstrom": 2.344}, "Te": {"number": 1.141, "median_distance_angstrom": 2.541}}, "Te": {"Ge": {"number": 1.511, "median_distance_angstrom": 2.662}, "Sb": {"number": 0.231, "median_distance_angstrom": 2.875}, "Si": {"number": 0.478, "median_distance_angstrom": 2.541}}}, "spectrum": {"note": "Near and below the gap it includes the defect states that so fast a quench leaves. There one cell's transition can dominate, and so coarse a mesh can exaggerate it. Points that those lowest transitions dominate are left out.", "photon_energy_ev": [1.0, 1.5, 2.0, 2.5, 3.0, 3.5], "epsilon_2": [7.171, 10.461, 13.324, 15.125, 16.992, 17.338]}, "each_cells_hse06_gap_between_levels_at_gamma_ev": [0.716, null, 0.642, 0.529, 0.578, 0.678], "hse06_shift_of_the_spectrum_ev": 0.263, "each_cells_refractive_index": null, "notes_on_the_results": {"why_null": "Values of youngs_modulus_gpa, reuss_lower_bound_on_youngs_modulus_gpa, refractive_index and each_cells_refractive_index that aren't known to be sound are left out.", "remarks": ["Cell 1 gave no response to a field. As VASP had left it, its ε∞ was very uneven or far too large, as a level in the gap can make it, and is left out.", "Cell 2 gave no response to a field. As VASP had left it, its gap in r²SCAN is under 0.25 eV, which is too narrow for a finite field.", "Cell 3 gave no response to a field. As VASP had left it, its gap in r²SCAN is under 0.25 eV, which is too narrow for a finite field.", "Cell 4 gave no response to a field. As VASP had left it, its gap in r²SCAN is under 0.25 eV, which is too narrow for a finite field.", "HSE06's highest filled and lowest empty levels at Γ may be a defect's.", "HSE06's shift is how much further apart it puts the six levels on each side of the gap, on average, than r²SCAN does.", "Tauc's line is fitted to the cells' mean r²SCAN spectrum of independent electrons, raised by HSE06's shift, where α is 100,000 to 400,000 cm⁻¹.", "The cells that have a spectrum have a mean density of 5.156 g/cm³."]}, "run_times": ["melt and quench on a learned NEP in LAMMPS, and an anneal on PET-MAD-S 1.6, 6 runs (97 to 103 atoms): 720 to 1,389 s each on 4 vCPUs (AMD EPYC, Intel Xeon).", "r²SCAN+rVV10 relaxation in our DFT code, 6 runs (97 to 103 atoms): 52 to 104 s each on 8 vCPUs (AMD EPYC, Intel Xeon).", "r²SCAN optical spectrum and HSE06 levels in our DFT code, 6 runs (97 to 103 atoms): 102 to 157 s each on 16 vCPUs (AMD EPYC)."]}